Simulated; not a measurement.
{"formula": "CuCoV2O7", "space_group": "P1", "property": "magnetic ground state among collinear orders", "method": {"name": "r²SCAN+U (U = 2.3 eV on Co and 1 eV on V)", "program": "dft", "known_error": "On oxides and halides with a U in our tests, it told rightly whether a magnet has a net moment or is an antiferromagnet in 158 of 184, missed measured ordered moments by 0.3 μB on average, and gave an order to 10 of 11 that really have none. Its competing phases and elements may have used one too. Put on one zero, their energies agreed within 0.13 meV per atom in nine of ten, but about one magnetic run in fifty ended in another state."}, "notes": ["The moments are spins alone, and a site's is that within a sphere whose radius is about 0.4 of its atom's shortest bond.", "A label such as V1 counts that element's sites, in the structure's order.", "r²SCAN binds monovalent Cu in oxides too weakly against divalent Cu and the metal, by about 0.1 eV for each Cu atom in our test against measurement. So it makes Cu₂O unstable against CuO and Cu, though the real one is stable."], "caution": "Some of these results are doubtful; see the notes after them.", "values": {"magnetic_order": "ferrimagnetic", "kind_of_order_is_decided_in_this_method": false, "net_moment_μB_per_formula_unit": 2.0, "magnetisation_T": 0.18, "site_moments_μB": {"Cu": -0.65, "Co": 2.54, "V1": 0.03, "V2": 0.04, "O1": -0.05, "O2": -0.04, "O5": -0.04, "O7": -0.04}, "list_of_orders": [{"order": "the ground state's order (spins opposed in all of the Co–Cu pairs at 3.05 Å, all at 3.44 Å and none of the Cu–Cu pairs at 5.03 Å)", "energy_meV_per_magnetic_atom": -16.7}, {"order": "spins opposed in none of the Co–Cu pairs at 3.05 Å, all at 3.44 Å and none of the Cu–Cu pairs at 5.03 Å", "energy_meV_per_magnetic_atom": -16.0}, {"order": "spins opposed in all of the Co–Cu pairs at 3.05 Å, all at 3.44 Å and all of the Cu–Cu pairs at 5.03 Å", "energy_meV_per_magnetic_atom": -13.8}, {"order": "parallel spins", "energy_meV_per_magnetic_atom": 0}]}, "structure": {"cell": {"a": 5.022, "b": 5.298, "c": 5.286, "alpha": 104.22, "beta": 99.52, "gamma": 99.96}, "sites": [["Cu", "1a", 0, 0, 0], ["Co", "1a", 0.0049, 0.6355, 0.3668], ["V", "1a", 0.413, 0.5115, 0.9212], ["V", "1a", 0.6044, 0.0562, 0.4581], ["O", "1a", 0.174, 0.3753, 0.0809], ["O", "1a", 0.2675, 0.9126, 0.2639], ["O", "1a", 0.2646, 0.633, 0.6915], ["O", "1a", 0.5264, 0.238, 0.7579], ["O", "1a", 0.7174, 0.7529, 0.1094], ["O", "1a", 0.7494, 0.2922, 0.3407], ["O", "1a", 0.8378, 0.9043, 0.6235]], "relaxed_in": "r²SCAN+U (U = 2.3 eV on Co and 1 eV on V)", "starting_structure": "a calculated one from the Open Quantum Materials Database"}, "ground_state": {"method": "r²SCAN+U", "program": "dft", "energy_above_hull_meV_per_atom": 29}, "notes_on_the_results": {"notes": ["A second start reached a lower form with another magnetic state, so the kind of order isn't decided.", "By their coarse meshes of k-points, the list's energies can be several meV off.", "Started from a learned potential's guess instead, DFT relaxes the crystal into another form, with space group P1 and 12.07 Å³ per atom, which is 4 meV per atom lower. That form is antiferromagnetic, with moments of up to 2.58 μB within atomic spheres.", "The magnetic order is undecided, since the lowest states are too close to rank with confidence. One of them has opposed spins and no net moment, and the values are for another. Spins are opposed in all of the Co–Cu pairs at 3.05 Å and in all at 3.44 Å.", "This is the lowest state found from 17 collinear starts. The list's distances and energies, per Cu or Co atom, are from rougher runs with fewer k-points, on the structure relaxed from parallel spins. With the two compared states relaxed and with the full k-points, this state lies 17.8 meV per Cu or Co atom below parallel spins. The gap depends on the order: in r²SCAN+U and on the same k-points, another state, with opposed spins and no net moment, has a gap that is 0.22 eV wider. The list leaves out further states, from −13.7 up.", "The electrons with a U may settle in several states, and this is the lowest that a search found in this cell.", "The crystal has moments on Cu, which has no U, and in our tests on such compounds the gap in r²SCAN+U was typically a third of HSE06's."]}}